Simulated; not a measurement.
{"formula": "TlBiSiS4", "space_group": "P2_1/c", "property": "orbital make-up of the electronic states", "method": {"name": "r²SCAN+rVV10, with Löwdin's projections of the states", "program": "our DFT code", "known_error": "In our tests on 61 crystals, our DFT code and VASP agreed within 0.05 eV on a centre and 1 point on a share nine times in ten, but another choice of orbitals often changes a share by 10 to 60% of itself, and typically moves a centre by 0.1 eV, or by 0.3 for an early metal's d and 0.7 for a metal's p."}, "notes": ["Our DFT code projects the states on free atoms' orbitals, made orthogonal by Löwdin's method, and our own script averages over energy, so counts and shares are approximate.", "A shell's centre is the mean energy of the middle 80% of its filled states, over all its element's atoms, and its marks are the means around their 10% and 90% points. Its count includes its share of the bonds, so a formally empty shell has one too.", "Energies are from the valence-band top, and states are counted down to −17 eV. A shell may have gaps between its marks, so its centre is a mean and needn't be a level. Weight in a distant band can pull a mark far out, and the centre too.", "The shares of the highest filled and the lowest empty state are means over any states that are degenerate with them. Those within 0.3 eV can differ, since a flatter band nearby can outweigh that state.", "The rest of the states lies in shells that aren't named, such as most elements' outer s, or in no orbital, as between the atoms.", "These states are calculated without spin–orbit coupling, which would split Bi 6p and Tl 6p.", "The remaining notes are on the crystal's structure and ground state.", "Without spin–orbit coupling, the gap in r²SCAN+rVV10 of a compound of Pb, Bi or Po can be far wider than the real one, as it is in PbTe and Bi₂Te₃.", "With spin–orbit coupling a gap in r²SCAN+rVV10 is usually too narrow, so it needn't be nearer the real one than the gap without."], "values": {"filled_shells": {"Tl 6s": {"electrons_per_atom": 1.9, "centre_eV": -3.64, "lower_mark_eV": -5.4, "upper_mark_eV": -0.5}, "Tl 6p": {"electrons_per_atom": 0.8, "centre_eV": null, "lower_mark_eV": null, "upper_mark_eV": -0.8}, "Bi 6s": {"electrons_per_atom": 2.0, "centre_eV": -9.57, "lower_mark_eV": -13.2, "upper_mark_eV": -2.8}, "Bi 6p": {"electrons_per_atom": 2.1, "centre_eV": null, "lower_mark_eV": null, "upper_mark_eV": -1.6}, "Si 3p": {"electrons_per_atom": 2.2, "centre_eV": null, "lower_mark_eV": null, "upper_mark_eV": -2.4}, "S 3p": {"electrons_per_atom": 4.6, "centre_eV": -2.09, "lower_mark_eV": -5.2, "upper_mark_eV": -0.4}}, "shares_within_0.3_eV_of_the_valence_band_top_percent": {"S 3p": 83, "Tl 6s": 8, "Bi 6s": 4, "Tl 6p": 1, "Bi 6p": 1, "Si 3p": 1, "the rest": 2}, "shares_within_0.3_eV_of_the_conduction_band_bottom_percent": {"Bi 6p": 49, "S 3p": 18, "Tl 6p": 13, "Si 3p": 4, "Tl 6s": 1, "the rest": 14}, "shares_of_the_highest_filled_state_percent": {"S 3p": 78, "Tl 6s": 14, "Bi 6s": 4, "Tl 6p": 1, "Bi 6p": 1, "the rest": 2}, "shares_of_the_lowest_empty_state_percent": {"Bi 6p": 43, "S 3p": 13, "Tl 6p": 11, "Si 3p": 10, "the rest": 22}}, "structure": {"cell": {"a": 8.514, "b": 6.695, "c": 12.968, "beta": 107.77}, "sites": [["Tl", "4e", 0.0669, 0.2251, 0.3791], ["Bi", "4e", 0.4397, 0.6661, 0.1287], ["Si", "4e", 0.3117, 0.743, 0.3533], ["S", "4e", 0.1615, 0.7495, 0.9558], ["S", "4e", 0.2662, 0.5222, 0.7389], ["S", "4e", 0.2764, 0.0222, 0.7597], ["S", "4e", 0.4327, 0.2258, 0.5511]], "relaxed_in": "r²SCAN+rVV10", "starting_structure": "a guess, made by putting other elements into another crystal's structure, and relaxing or resizing it with learned potentials"}, "ground_state": {"method": "r²SCAN+rVV10", "program": "our DFT code", "energy_above_hull_meV_per_atom": 0, "magnetic_order": "none"}, "notes_on_the_results": {"notes": ["Part of Tl 6p lies far down, among the s bands, which pull its lower mark down to −13.1 eV, and can pull its centre too, which comes out at −4.23 eV, so neither is given as a value.", "Part of Bi 6p lies far down, among the s bands, which pull its lower mark down to −11.0 eV, and can pull its centre too, which comes out at −3.71 eV, so neither is given as a value.", "Part of Si 3p lies far down, among the s bands, which pull its lower mark down to −12.6 eV, and can pull its centre too, which comes out at −6.78 eV, so neither is given as a value."]}, "run_times": {"this_property": ["Our DFT code, r²SCAN+rVV10 single point with density of states (28 atoms, 36 k-points, 315-point k-mesh for the density of states): 2.2 min on 16 vCPUs (Intel Xeon)."]}}